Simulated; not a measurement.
{"formula": "BaCu2Si2O7", "space_group": "Pnma", "property": "magnetic ground state among collinear orders", "method": {"name": "r²SCAN", "program": "dft", "known_error": "On insulators without a U in our tests, it told rightly whether a magnet has a net moment or is an antiferromagnet in 124 of 135, missed measured ordered moments by 0.4 μB on average, and gave an order to 9 of 22 that really have none."}, "notes": ["The moments are spins alone, and a site's is that within a sphere whose radius is about 0.4 of its atom's shortest bond.", "A label such as O2 counts that element's sites, in the structure's order."], "caution": "Some of these results are doubtful; see the notes after them.", "structure": {"cell": {"a": 6.854, "b": 13.145, "c": 6.939}, "sites": [["Ba", "4c", 0.0109, 0.25, 0.0393], ["Cu", "8d", 0.2241, 0.5037, 0.7882], ["Si", "8d", 0.0001, 0.6341, 0.4774], ["O", "4c", 0.4044, 0.25, 0.9895], ["O", "8d", 0.0729, 0.1162, 0.7412], ["O", "8d", 0.1696, 0.1332, 0.3596], ["O", "8d", 0.1818, 0.5576, 0.5295]], "relaxed_in": "r²SCAN", "starting_structure": "a measured one from the Crystallography Open Database"}, "values": {"magnetic_order": "antiferromagnetic", "kind_of_order_is_decided_in_this_method": true, "net_moment_μB_per_formula_unit": 0.0, "site_moments_μB": {"Cu": [0.65, -0.65], "O2": [0.05, -0.05], "O3": [0.06, -0.06]}, "list_of_orders": [{"order": "the ground state's order (spins opposed in all of the Cu–Cu pairs at 3.47 Å, none at 3.50 Å and all at 6.48 Å)", "energy_meV_per_magnetic_atom": -30}, {"order": "spins opposed in all of the Cu–Cu pairs at 3.47 Å, half at 3.50 Å and half at 6.48 Å", "energy_meV_per_magnetic_atom": -29}, {"order": "spins opposed in all of the Cu–Cu pairs at 3.47 Å, all at 3.50 Å and all at 6.48 Å", "energy_meV_per_magnetic_atom": -29}, {"order": "spins opposed in all of the Cu–Cu pairs at 3.47 Å, all at 3.50 Å and none at 6.48 Å", "energy_meV_per_magnetic_atom": -29}, {"order": "parallel spins", "energy_meV_per_magnetic_atom": 0}]}, "measured": ["The measured magnetic order is antiferromagnetic, at 1.5 K, by neutron diffraction, on a single crystal (Kenzelmann et al., arXiv:cond-mat/0012452, 2000).", "The measured ordered moment of its Cu atoms is 0.15 μB, at 1.5 K, by neutron diffraction, on a single crystal (Kenzelmann et al., arXiv:cond-mat/0012452, 2000).", "A real order can be non-collinear, or repeat over a longer distance than any of the few arrangements that are calculated.", "An ordered moment that is measured by neutrons includes the orbital part, and in an antiferromagnet is lowered by zero-point fluctuations of the spins, while a calculated one is the spin within a sphere."], "ground_state": {"method": "r²SCAN", "program": "dft", "energy_above_hull_meV_per_atom": 6}, "notes_on_the_results": {"notes": ["By their coarse meshes of k-points, the list's energies can be several meV off.", "Spins are parallel out to 3.47 Å, and opposed in all of the Cu–Cu pairs at 3.49 Å and in all at 4.25 Å. The spins form alternating (011) layers, 3.1 Å apart.", "This is the lowest state found from 34 collinear starts. The list's distances and energies, per Cu, are from rougher runs with fewer k-points, on the structure relaxed from parallel spins. With the two compared states relaxed and with the full k-points, this state lies 31 meV per Cu below parallel spins. The list leaves out further states, from −29 up.", "Without a U, the gap in r²SCAN of a compound with moments on an open d shell can be several times too narrow."]}}